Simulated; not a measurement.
{"formula": "Ca3AgAl3Sn2", "space_group": "P-62m", "property": "electric field gradients and quadrupole couplings", "method": {"name": "r²SCAN", "program": "dft", "known_error": "In our tests on 74 crystals, 83 quadrupole couplings of various elements lay typically 10% from the measured ones, and within 25% four times in five, though small ones can be far off."}, "notes": ["The gradients are for atoms at rest. Vzz is the tensor's principal value of largest size. A coupling is the size of eQVzz/h, for the isotope's tabulated quadrupole moment Q (Stone, IAEA, INDC(NDS)-0833, 2021).", "Spin–orbit coupling is left out, which can move the gradients at and beside Sn. In our tests it moved some heavy elements' by next to nothing, and Bi's in Bi₂Se₃ by over half."], "caution": "Some of these results are doubtful; see the notes after them.", "structure": {"cell": {"a": 7.287, "c": 4.575}, "sites": [["Ca", "3f", 0.4179, 0, 0], ["Ag", "1a", 0, 0, 0], ["Al", "3g", 0.7736, 0, 0.5], ["Sn", "2d", "1/3", "2/3", 0.5]], "relaxed_in": "r²SCAN", "starting_structure": "a calculated one from the Alexandria database"}, "values": {"sites": {"Ca": {"Vzz_1e21_V_per_m2": -0.9, "asymmetry": 0.55, "isotope": "43Ca", "quadrupole_coupling_size_MHz": 0.889, "highest_NQR_line_MHz": 0.184}, "Ag": {"Vzz_1e21_V_per_m2": -1.94, "asymmetry": 0.0}, "Al": {"Vzz_1e21_V_per_m2": -1.08, "asymmetry": 0.01, "Vzz_axis": "along c", "isotope": "27Al", "quadrupole_coupling_size_MHz": 3.82, "highest_NQR_line_MHz": 1.15}, "Sn": {"Vzz_1e21_V_per_m2": -21.4, "asymmetry": 0.0}}}, "ground_state": {"method": "r²SCAN", "program": "dft", "energy_above_hull_meV_per_atom": 12, "magnetic_order": "none"}, "notes_on_the_results": {"notes": ["By Löwdin's projections, Al's p orbital along the axis of Vzz holds 0.94 electrons, and the two across it 0.71 each on average. These counts move charge from anions to cations, so they compare only between sites with like neighbours, and to about 0.03 electron. In our tests such counts followed large changes of a gradient, but not always those of about 10%.", "At Ca, Ag and Sn, a coarser mesh of k-points may change the gradient by up to a quarter, or by 0.04 × 10²¹ V/m² where it is small."]}, "run_times": {"this_property": ["r²SCAN single point with electric field gradients (9 atoms, 2,178 k-points): 12 s on 16 vCPUs (AMD EPYC).", "r²SCAN single point with electric field gradients (9 atoms, 1,134 k-points): 29 s on 4 vCPUs (AMD EPYC).", "r²SCAN single point (9 atoms, 539 k-points): 19 s on 4 vCPUs (AMD EPYC).", "Together these used 6.4 vCPU-minutes."]}}